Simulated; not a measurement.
{"formula": "BaSr2Al", "space_group": "P4mm", "property": "plasma frequency and Fermi velocity", "method": {"name": "r²SCAN", "program": "The DFT code and BoltzTraP2 26.3.1", "known_error": "In our tests on 28 metals, its plasma frequencies missed the measured ones by 13% in the median and were mostly too high, most of all in the magnets Fe and FeSn, at 1.7 and 2.6 times the measured."}, "notes": ["BoltzTraP2 interpolated the bands from 390 irreducible k-points. The sums over the Fermi surface are at 300 K, without spin–orbit coupling. The plasma frequency is Drude's, unscreened. All electrons are taken to have one mean free path λ, which isn't calculated. Correlations that make electrons heavier are left out.", "These are the figures of the magnetic order that is given, and can change much with that order."], "caution": "The crystal's structure or ground state is in some doubt; see the notes after the results.", "values": {"plasma_frequency_eV": 2.09, "rms_fermi_velocity_1e5_m_per_s": 4.11, "resistivity_times_mean_free_path_1e-16_ohm_m2": 52.9, "lowest_plasma_frequency_eV": 0.34, "highest_plasma_frequency_eV": 2.55, "resistivity_times_mean_free_path_along_best_axis_1e-16_ohm_m2": 35.8, "resistivity_times_mean_free_path_along_worst_axis_1e-16_ohm_m2": null}, "structure": {"cell": {"a": 4.08, "c": 10.988}, "sites": [["Ba", "1a", 0, 0, 0], ["Sr", "1a", 0, 0, 0.3619], ["Sr", "1b", 0.5, 0.5, 0.6685], ["Al", "1b", 0.5, 0.5, 0.195]], "relaxed_in": "r²SCAN", "starting_structure": "a calculated one from the Alexandria database"}, "ground_state": {"method": "r²SCAN", "program": "dft", "energy_above_hull_meV_per_atom": 62, "magnetic_order": "antiferromagnetic"}, "notes_on_the_results": {"notes": ["The plasma frequency is 2.55 eV in the ab plane and 0.34 along c, with a root mean square of 2.09. On their own k-mesh, these sums have 0.45 states per eV and atom at the Fermi level.", "The resistivity times λ is 35.8 × 10⁻¹⁶ Ω m² in the ab plane and 1400 along c, with a harmonic mean of 52.9. A product of over 999 isn't given as a value, since it is only rough, and the k-mesh's noise can make it far too low.", "The remaining notes are on the crystal's structure and ground state.", "Only some starts reach its moments, and DFT often gives such a metal moments that the real one lacks, so this one's may not be real."]}, "run_times": {"this_property": ["r²SCAN single point with band energies, 7 runs (8 atoms, 288 k-points, spin-polarised): from 23 s (bands at 40 k-points) to 61 s (bands at 320 k-points) on 16 vCPUs (AMD EPYC), summing to 5.3 min.", "BoltzTraP2, band interpolation and Boltzmann transport, 4 runs (8 atoms, 12 bands): from 5 s (40 irreducible k-points) to 6 s (390 irreducible k-points) on 4 vCPUs (Intel Xeon), summing to 21 s.", "Together these used 86 vCPU-minutes."]}}